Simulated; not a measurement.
{"formula": "ZrS2", "space_group": "P-3m1", "property": "the band gap in LAK, TASK, mTASK or HLE17, semilocal stand-ins for a hybrid", "method": {"name": "a meta-GGA made for gaps, starting from the crystal as relaxed in r²SCAN+rVV10", "program": "VASP 6.6.1", "settings": {"functional": "HLE17"}, "run_in": "HLE17", "in_general": "Each meta-GGA is self-consistent on the ground state's structure and magnetic order, without spin–orbit coupling. Against measured gaps, our mean signed errors for s–p semiconductors and for insulators over 4.5 eV were: TASK +0.1 and −0.5 eV, mTASK +0.4 and +0.5, LAK −0.2 and −2.4, HLE17 −0.3 and −1.7, and r²SCAN −0.6 and −2.5. All were low for oxides with empty d shells, and TASK averaged −0.7 in oxides and fluorides. VASP gives the levels, and our own scripts find the band edges. Any check in GPAW calls Libxc through a wrapper of our own for LAK and HLE17, and makes some of its PAW files afresh.", "caveats": ["HLE17's authors scaled its exchange and correlation empirically, partly to match semiconductors' measured band gaps, and this crystal may have been among those used."]}, "structure": {"cell": {"a": 3.674, "c": 5.86}, "sites": [["Zr", "1a", 0, 0, 0], ["S", "2d", "1/3", "2/3", 0.2462]], "relaxed_in": "r²SCAN+rVV10", "starting_structure": "a calculated one from the Materials Project"}, "values": {"band_gap_in_HLE17_in_eV": 1.22, "excess_of_the_least_direct_gap_over_the_band_gap_in_HLE17_in_eV": 0.44}, "notes_on_the_results": {"notes": ["Band gap in HLE17, by VASP, on the structure that r²SCAN+rVV10 gave: 1.22 eV, indirect, from Γ to L. The least direct gap is 1.66 eV, at Γ.", "Band gap in r²SCAN+rVV10 itself, by our DFT code in the ground state: 1.16 eV, indirect, from a point near k = (0.06, 0.03, 0) to L. Here k is in the reciprocal axes of the conventional cell."]}, "run_times": {"this_calculation": ["VASP, HLE17 ground state and band-edge search (3 atoms, 144 k-points): 74 s on 16 vCPUs (AMD EPYC)."]}}